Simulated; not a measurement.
{"material": "A free film of tetragonal (P4₂/nmc) ZrO2 with (101) faces, 6 layers of cations thick, at its crystal's own lattice, bare, doped with 1 × (2 Nd for Zr and 1 O vacancy) in the cell", "series": ["A free film of tetragonal (P4₂/nmc) ZrO2 with (101) faces, 6 layers of cations thick, at its crystal's own lattice, bare, doped with 1 × (a dopant's neutral group) in the cell. What changes is the dopant.", "A free film of a compound in the phase tetragonal (P4₂/nmc) with (101) faces, 6 layers of cations thick, at its crystal's own lattice, bare, doped with 1 × (2 Nd for the host's cation and 1 O vacancy) in the cell. What changes is the compound.", "A free film of ZrO2, 6 layers of cations thick, with 4 in each, at its crystal's own lattice, doped with 1 × (2 Nd for Zr and 1 O vacancy) in the cell. What changes is the phase and its face."], "method": "Plane-wave PAW DFT in VASP 6.6.1, with static nuclei and a 600 eV cutoff, on a neutral periodic film of Zr22Nd2O47 with 14 Å of vacuum and a dipole correction. It was cut from the crystal's r²SCAN+rVV10 structure (indexed on a cell of 3.595, 3.595 and 5.204 Å at 90.0°, 90.0° and 90.0°), with a face of 7.189 × 7.275 Å at 60.4°. The 4f shell of Nd is held in the core. Energies are on a 1×2 k-mesh that is shifted off Γ. Levels are on a 2×2 one with Γ, which can miss a band's edge, and so are HSE06's energies, as differences from r²SCAN+rVV10's. One-shot HSE06 is HSE06's energy and levels on r²SCAN+rVV10's orbitals, without self-consistency. There is no vibrational energy, substrate or electrode. The cell has 24 cation sites, 4 in each layer, so the dopants aren't dilute. At each depth the learned potential PET-MAD, with an electrostatic term of ours, searched their sites and surroundings, from the undoped film's r²SCAN+rVV10 structure. The dopants stay in the named layers of cations, or for an anion beside them, and anything that only balances their charge may lie about a layer further. The middle is only 2 layers under a face's, so it isn't the bulk. It is both central layers, which dopants may share, so the sign of the vacuum's step there can depend on which the search took. r²SCAN+rVV10 relaxed the lowest few, with every atom free and steps from PET-MAD, and the other functionals' values are single points on the lowest that keeps the phase, or failing that the lowest. For the solution energy the undoped film takes up 2 cations of hexagonal Nd2O3 and gives off 2 cations of monoclinic ZrO2. By our own mark, a doped film keeps its phase if the bonds of the half of its cations that lie furthest from the dopants are, as vectors, within 0.16 Å of the undoped film's on average.", "known_errors": ["r²SCAN+rVV10's segregation energies, against 4 estimated from annealed surfaces (Y in ZrO2 and Al2O3, Ca in MgO and Mg in Al2O3): 143% off on average (our mark is 50%), and 3 are too large in size; 4 of 4 have the right sign. This missed our marks. Their trends across dopants, and the solution energies, are unchecked.", "The crystals' ionisation energies in HSE06, one-shot or self-consistent, against 9 from photoemission on oxides and GaN: 7% off on average (our mark is 10%), and 3 are too large in size; the changes between them are 71% off (mark 50%), and 24 of 27 go the right way. This missed our marks.", "A search with twice the effort, from another seed, found a lower form, by over 0.05 eV a cell, in 3 of 35 of the dopants' depths that keep their phase. The largest gain was 1.05 eV a cell, or 70% of their mean solution energy.", "In PBEsol, Quantum ESPRESSO's energies for each area differ from VASP's by 1.1% on average, in 82 of our bare films.", "On average over the 319 of our bare ZrO2 films that had both, one-shot HSE06 differs from self-consistent HSE06 by 0.2% in the energy for each area, +0.05 eV (+0.6%) in the ionisation energy and +0.12 eV (+2.4%) in the gap.", "A dopant's own empty level may be further off. One-shot gaps are wider than self-consistent ones by 10% in TiO2, 32% in CeO2, and within 5% of them in our other compounds that had both.", "A doped film often has several nearly tied forms, and which is lowest can change the vacuum's step by 1 eV, or as much as its whole size."], "doubts": ["Some of these results are doubtful; see the notes after them."], "thickness_at_the_crystal's_density_nm": 1.77, "segregation_energy_eV_per_Nd": {"about": "The film's energy with the dopants there, over that with them in its middle.", "in the top layer": {"r²SCAN+rVV10": -0.854, "r²SCAN": -0.834, "PBEsol": -0.763, "LDA": -0.793, "one-shot HSE06": -0.826, "methods_agree_on_the_sign": "yes"}, "in the second layer": {"r²SCAN+rVV10": -0.451, "r²SCAN": -0.457, "PBEsol": -0.421, "LDA": -0.407, "one-shot HSE06": -0.461, "methods_agree_on_the_sign": "yes"}}, "about_the_edges": "Against the vacuum beside each face. The film's own edges are its last filled and first empty levels, wherever in the film they lie.", "the_undoped_film's_own_edges_eV": {"r²SCAN+rVV10": {"top": {"ionisation_energy": 7.14, "electron_affinity": 2.93}, "bottom": {"ionisation_energy": 7.14, "electron_affinity": 2.93}, "gap": 4.21}, "one-shot HSE06": {"top": {"ionisation_energy": 7.88, "electron_affinity": 2.45}, "bottom": {"ionisation_energy": 7.88, "electron_affinity": 2.45}, "gap": 5.44}}, "about_the_sites": "Coordinations are Hoppe's effective ones, with their weighted bond lengths, and charges are Bader's. A vacancy's place is the undoped film's O site that is left over when the others are paired with the doped film's anions. Those often move so that two or more sites share the vacancy, and another of them, a few Å away, could then as well have been given.", "with_the_dopants": {"in the top layer": {"search": "PET-MAD relaxed 804 starts, of which 137 left the phase, and r²SCAN+rVV10 relaxed 4. Of PET-MAD's starts, 8 came from the forms that like dopants or hosts take. The others ended +0.00, +0.04 (out of the phase) and +0.17 eV from this one.", "r²SCAN+rVV10_change_in_the_bonds_far_from_them_A": 0.02, "that_change_in_each_layer_from_the_top_A": [0.42, 0.43, 0.1, 0.03, 0.02, 0.03], "solution_energy_eV_per_Nd": {"r²SCAN+rVV10": -0.867, "r²SCAN": -0.887, "PBEsol": -0.898, "LDA": -0.942, "one-shot HSE06": -1.008, "methods_agree_on_the_sign": "yes"}, "change_from_the_undoped_film_in_the_top's_vacuum_over_the_bottom's_eV": {"r²SCAN+rVV10": -0.25, "r²SCAN": -0.25, "PBEsol": -0.28, "LDA": -0.28}, "the_film's_own_edges_eV": {"r²SCAN+rVV10": {"top": {"ionisation_energy": 6.81, "electron_affinity": 2.63}, "bottom": {"ionisation_energy": 7.06, "electron_affinity": 2.89}, "gap": 4.17}, "one-shot HSE06": {"top": {"ionisation_energy": 7.56, "electron_affinity": 2.14}, "bottom": {"ionisation_energy": 7.82, "electron_affinity": 2.4}, "gap": 5.42}}, "r²SCAN+rVV10_sites": [{"what": "Nd", "depth_under_the_top_layer_A": 0.03, "coordination": 6.6, "bond_A": 2.406, "bader_charge_e": 2.17}, {"what": "Nd", "depth_under_the_top_layer_A": 0.03, "distances_to_those_before_A": [3.57], "coordination": 6.6, "bond_A": 2.406, "bader_charge_e": 2.17}, {"what": "O vacancy", "depth_under_the_top_layer_A": 2.16, "distances_to_those_before_A": [4.09, 4.09]}]}, "in the second layer": {"search": "PET-MAD relaxed 805 starts, of which 72 left the phase, and r²SCAN+rVV10 relaxed 4. Of PET-MAD's starts, 9 came from the forms that like dopants or hosts take. The others ended -0.01 (out of the phase), +0.00 and +0.08 eV from this one.", "r²SCAN+rVV10_change_in_the_bonds_far_from_them_A": 0.04, "that_change_in_each_layer_from_the_top_A": [0.54, 0.38, 0.15, 0.06, 0.03, 0.04], "solution_energy_eV_per_Nd": {"r²SCAN+rVV10": -0.465, "r²SCAN": -0.51, "PBEsol": -0.556, "LDA": -0.555, "one-shot HSE06": -0.643, "methods_agree_on_the_sign": "yes"}, "change_from_the_undoped_film_in_the_top's_vacuum_over_the_bottom's_eV": {"r²SCAN+rVV10": -1.21, "r²SCAN": -1.2, "PBEsol": -1.11, "LDA": -1.11}, "the_film's_own_edges_eV": {"r²SCAN+rVV10": {"top": {"ionisation_energy": 5.95, "electron_affinity": 2.05}, "bottom": {"ionisation_energy": 7.16, "electron_affinity": 3.26}, "gap": 3.9}, "one-shot HSE06": {"top": {"ionisation_energy": 6.69, "electron_affinity": 1.6}, "bottom": {"ionisation_energy": 7.9, "electron_affinity": 2.8}, "gap": 5.1}}, "r²SCAN+rVV10_sites": [{"what": "Nd", "depth_under_the_top_layer_A": 3.03, "coordination": 7.7, "bond_A": 2.403, "bader_charge_e": 2.17}, {"what": "Nd", "depth_under_the_top_layer_A": 3.08, "distances_to_those_before_A": [3.6], "coordination": 7.7, "bond_A": 2.388, "bader_charge_e": 2.16}, {"what": "O vacancy", "depth_under_the_top_layer_A": 0.84, "distances_to_those_before_A": [4.03, 4.22]}]}, "in the middle": {"search": "PET-MAD relaxed 841 starts, of which 759 left the phase, and r²SCAN+rVV10 relaxed 4. Of PET-MAD's starts, 11 came from the forms that like dopants or hosts take. None kept it in PET-MAD's first search, so one of DFT's starts had the dopants simply put in the undoped film. The others ended -0.40 (out of the phase), -0.19 (out of the phase) and +0.00 (out of the phase) eV from this one.", "r²SCAN+rVV10_change_in_the_bonds_far_from_them_A": 0.15, "that_change_in_each_layer_from_the_top_A": [0.05, 0.06, 0.1, 0.4, 0.53, 0.37], "solution_energy_eV_per_Nd": {"r²SCAN+rVV10": -0.014, "r²SCAN": -0.053, "PBEsol": -0.135, "LDA": -0.148, "one-shot HSE06": -0.182, "methods_agree_on_the_sign": "too close to tell"}, "change_from_the_undoped_film_in_the_top's_vacuum_over_the_bottom's_eV": {"r²SCAN+rVV10": 0.53, "r²SCAN": 0.53, "PBEsol": 0.48, "LDA": 0.48}, "the_film's_own_edges_eV": {"r²SCAN+rVV10": {"top": {"ionisation_energy": 7.15, "electron_affinity": 3.34}, "bottom": {"ionisation_energy": 6.62, "electron_affinity": 2.81}, "gap": 3.82}, "one-shot HSE06": {"top": {"ionisation_energy": 7.89, "electron_affinity": 2.92}, "bottom": {"ionisation_energy": 7.37, "electron_affinity": 2.39}, "gap": 4.98}}, "r²SCAN+rVV10_sites": [{"what": "Nd", "depth_under_the_top_layer_A": 8.96, "coordination": 7.8, "bond_A": 2.406, "bader_charge_e": 2.17}, {"what": "Nd", "depth_under_the_top_layer_A": 8.98, "distances_to_those_before_A": [3.59], "coordination": 7.7, "bond_A": 2.403, "bader_charge_e": 2.17}, {"what": "O vacancy", "depth_under_the_top_layer_A": 10.96, "distances_to_those_before_A": [4.05, 4.09]}]}}, "r²SCAN+rVV10_structure_with_the_dopants_in_the_top_layer": {"cell_A": [[7.189, 0.0, 0.0], [3.595, 6.325, 0.0], [0.0, 0.0, 30.7]], "fractional_positions": {"O": "0.6032 0.2928 0.7713; 0.1274 0.7276 0.7664; 0.6454 0.7269 0.7662; 0.0958 0.3081 0.7577; 0.7890 0.9222 0.7111; 0.3105 0.8779 0.7049; 0.3239 0.4509 0.7024; 0.7231 0.4498 0.7022; 0.9512 0.5961 0.6650; 0.4660 0.0850 0.6575; 0.9484 0.0849 0.6572; 0.1157 0.2683 0.6182; 0.5783 0.3421 0.6169; 0.1613 0.7299 0.6158; 0.6080 0.7302 0.6157; 0.7708 0.9578 0.5766; 0.2730 0.9532 0.5686; 0.8088 0.3996 0.5622; 0.2907 0.3997 0.5622; 0.4433 0.6126 0.5259; 0.9322 0.6349 0.5241; 0.4816 0.0567 0.5160; 0.9611 0.0566 0.5160; 0.1074 0.2840 0.4766; 0.6069 0.2855 0.4765; 0.6370 0.7190 0.4685; 0.1432 0.7194 0.4684; 0.7782 0.9433 0.4297; 0.2756 0.9493 0.4290; 0.3064 0.3838 0.4197; 0.8087 0.3839 0.4197; 0.9445 0.6092 0.3809; 0.4438 0.6087 0.3808; 0.9758 0.0464 0.3724; 0.4779 0.0476 0.3723; 0.1156 0.2711 0.3324; 0.6151 0.2738 0.3319; 0.6421 0.7135 0.3239; 0.1397 0.7129 0.3236; 0.2800 0.9339 0.2867; 0.7769 0.9372 0.2859; 0.3158 0.3710 0.2782; 0.8159 0.3739 0.2782; 0.4516 0.5956 0.2359; 0.9504 0.5995 0.2355; 0.9732 0.0457 0.2293; 0.4668 0.0435 0.2287", "Zr": "0.4572 0.5855 0.7451; 0.9453 0.6111 0.7376; 0.7957 0.9076 0.6435; 0.2831 0.4173 0.6389; 0.2765 0.9462 0.6388; 0.7987 0.4172 0.6387; 0.6204 0.2582 0.5452; 0.1245 0.7568 0.5451; 0.6180 0.7567 0.5450; 0.1233 0.2527 0.5427; 0.9561 0.5873 0.4491; 0.4590 0.5812 0.4486; 0.4583 0.0863 0.4482; 0.9555 0.0860 0.4482; 0.2961 0.9092 0.3538; 0.7966 0.9074 0.3528; 0.7949 0.4151 0.3516; 0.2936 0.4146 0.3515; 0.6380 0.2369 0.2599; 0.1412 0.2280 0.2595; 0.6251 0.7480 0.2558; 0.1240 0.7475 0.2557", "Nd": "0.9479 0.0998 0.7395; 0.4521 0.0989 0.7395"}}, "notes_on_the_results": {"doubts": ["The film with the dopants in the middle is only metastable. Another, in which the bonds far from them change by 0.49 Å, lies 0.40 eV a cell lower in r²SCAN+rVV10. No barrier towards the lower film was calculated, so this one may only rest on a shoulder on the way there.", "With the dopants in the middle, the bonds of a face's layer change by 0.37 Å, though the film passes our mark, so the values that count from it include that rearrangement.", "The undoped film may have such a lower form too, whether or not its own record has found one, so this doesn't show that the dopants cause it."]}, "run_times": ["a crystal's r²SCAN+rVV10 relaxation in VASP, with steps from PET-MAD, 2 runs (12 atoms): 274 to 305 s each on 16 vCPUs (AMD EPYC).", "a search of the faces with the learned potential PET-MAD, 2 runs (72 atoms): 197 to 273 s each on 16 vCPUs (Intel Xeon).", "a film's r²SCAN+rVV10 relaxation in VASP, with steps from PET-MAD, 23 runs (71 to 72 atoms): 756 to 4,319 s each on 16 vCPUs (AMD EPYC, Intel Xeon).", "a search of the dopants' sites with the learned potential PET-MAD, 12 runs (71 atoms): 338 to 813 s each on 32 vCPUs (AMD EPYC, Intel Xeon).", "a search of the dopants' sites with the learned potential PET-MAD, 5 runs (71 atoms): 71 to 139 s each on 8 vCPUs (AMD EPYC, Intel Xeon).", "a film's single points in VASP, in r²SCAN+rVV10, r²SCAN, PBEsol and the LDA, with Bader's charges by critic2, 4 runs (71 to 72 atoms): 1,568 to 2,597 s each on 16 vCPUs (AMD EPYC, Intel Xeon).", "a film's one-shot HSE06 single point in VASP, after one in r²SCAN+rVV10, 4 runs (71 to 72 atoms): 1,350 to 2,567 s each on 32 vCPUs (AMD EPYC, Intel Xeon).", "a crystal's single points in VASP, in r²SCAN+rVV10, r²SCAN, PBEsol and the LDA, with Bader's charges by critic2, 2 runs (5 to 12 atoms): 89 to 263 s each on 8 vCPUs (AMD EPYC).", "a crystal's one-shot HSE06 single point in VASP, after one in r²SCAN+rVV10, 3 runs (5 to 12 atoms): 54 to 312 s each on 8 vCPUs (AMD EPYC).", "a crystal's r²SCAN+rVV10 relaxation in VASP, with steps from PET-MAD (5 atoms): 235 s on 8 vCPUs (AMD EPYC).", "a crystal's single points in VASP, in r²SCAN+rVV10, r²SCAN, PBEsol and the LDA, with Bader's charges by critic2 (12 atoms): 179 s on 16 vCPUs (AMD EPYC)."]}